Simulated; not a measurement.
{"formula": "Ti5S8", "space_group": "Pm", "property": "magnetic ground state among collinear orders", "method": {"name": "r²SCAN+rVV10", "program": "dft", "known_error": "On metals with no moment on V to Ni or in an f shell in our tests, it told rightly whether a magnet has a net moment or is an antiferromagnet in 4 of 7, gave moments to 7 of 18 that have no magnetic order, and made weak magnets' moments several times too large. Its competing phases and elements may have used any of our builds. Put on one zero, their energies agreed within 0.13 meV per atom in nine of ten, but about one magnetic run in fifty ended in another state."}, "notes": ["The moments are spins alone, and a site's is that within a sphere whose radius is about 0.4 of its atom's shortest bond.", "A label such as Ti1 counts that element's sites, in the structure's order.", "Without a U, r²SCAN+rVV10 can turn an insulating sulfide or selenide with moments into a metal, as r²SCAN did GaV₄S₈ in our tests, though most such metals had no gap in HSE06 either."], "caution": "Some of these results are doubtful; see the notes after them.", "structure": {"cell": {"a": 5.927, "b": 3.416, "c": 34.796, "beta": 90.09}, "sites": [["Ti", "1a", 0, 0, 0], ["Ti", "1a", 0.026, 0, 0.4977], ["Ti", "1a", 0.0254, 0, 0.5868], ["Ti", "1a", 0.3386, 0, 0.1638], ["Ti", "1a", 0.3443, 0, 0.8309], ["Ti", "1a", 0.3437, 0, 0.9198], ["Ti", "1a", 0.6826, 0, 0.6668], ["Ti", "1a", 0.6853, 0, 0.333], ["Ti", "1a", 0.6832, 0, 0.2439], ["Ti", "1b", 0.1827, 0.5, 0.6642], ["Ti", "1b", 0.1998, 0.5, 0.3323], ["Ti", "1b", 0.5009, 0.5, 0.9975], ["Ti", "1b", 0.5402, 0.5, 0.4985], ["Ti", "1b", 0.8389, 0.5, 0.1664], ["Ti", "1b", 0.8588, 0.5, 0.8315], ["S", "1a", 0.0204, 0, 0.7048], ["S", "1a", 0.0267, 0, 0.371], ["S", "1a", 0.0195, 0, 0.2074], ["S", "1a", 0.0188, 0, 0.874], ["S", "1a", 0.3383, 0, 0.038], ["S", "1a", 0.3663, 0, 0.4596], ["S", "1a", 0.3593, 0, 0.2898], ["S", "1a", 0.3626, 0, 0.6232], ["S", "1a", 0.6759, 0, 0.1258], ["S", "1a", 0.6848, 0, 0.7928], ["S", "1a", 0.6805, 0, 0.9564], ["S", "1a", 0.7006, 0, 0.5409], ["S", "1b", 0.1597, 0.5, 0.9565], ["S", "1b", 0.1723, 0.5, 0.1245], ["S", "1b", 0.1836, 0.5, 0.7907], ["S", "1b", 0.1987, 0.5, 0.5417], ["S", "1b", 0.4983, 0.5, 0.2073], ["S", "1b", 0.5168, 0.5, 0.7062], ["S", "1b", 0.5173, 0.5, 0.8748], ["S", "1b", 0.5252, 0.5, 0.3731], ["S", "1b", 0.8412, 0.5, 0.6233], ["S", "1b", 0.835, 0.5, 0.0393], ["S", "1b", 0.865, 0.5, 0.4575], ["S", "1b", 0.8574, 0.5, 0.289]], "relaxed_in": "r²SCAN+rVV10", "starting_structure": "a calculated one from the Materials Project"}, "values": {"magnetic_order": "antiferromagnetic", "kind_of_order_is_decided_in_this_method": true, "net_moment_μB_per_formula_unit": 0.0, "site_moments_μB": {"Ti1": [0.07, -0.07], "Ti2": [0.03, -0.03], "Ti3": [0.57, -0.57], "Ti4": [0.07, -0.07], "Ti5": [0.04, -0.04], "Ti6": [0.57, -0.57], "Ti7": [0.07, -0.07], "Ti8": [0.04, -0.04], "Ti9": [0.57, -0.57]}, "list_of_orders": [{"order": "the ground state's order (spins opposed in all of the Ti3–Ti3 pairs at 3.41 Å)", "energy_meV_per_magnetic_atom": -10.9}, {"order": "no moments", "energy_meV_per_magnetic_atom": 0}, {"order": "parallel spins", "energy_meV_per_magnetic_atom": 4.1}]}, "ground_state": {"method": "r²SCAN+rVV10", "program": "dft", "energy_above_hull_meV_per_atom": 41}, "notes_on_the_results": {"notes": ["By their coarse meshes of k-points, the list's energies can be several meV off.", "Another structure of this formula, one from the Materials Project in space group C2/m, lies 38 meV per atom below the crystal.", "Spins are opposed in all of the Ti3–Ti3 pairs at 3.42 Å and in all of the Ti6–Ti6 pairs at 3.42 Å. The spins form alternating (010) layers, 3.4 Å apart. Only some starts reach its moments, and DFT often gives such a metal moments that the real one lacks, so this one's may not be real.", "This is the lowest state found from 49 collinear starts. The list's distances and energies, per magnetic atom, are from rougher runs with fewer k-points, on the structure relaxed from parallel spins. With the two compared states relaxed and with the full k-points, this state lies 19.9 meV per magnetic atom below the state without moments. The list leaves out further states, from +7.1 up. The atoms that count as magnetic here are 1/5 of the Ti."]}}